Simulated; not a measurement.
{"series": "Core levels after adsorption of EtI on Ru(0001)", "what_changes": "how the surface is ended", "about": "These values are gathered from the members' own records, and the series may have further members that aren't given here. A pair of members is compared in the methods that have both. The methods disagree on it if two put it in opposite orders, each by more than any stated margin, and it's otherwise too close to tell if one is within that margin. Signs are counted likewise. A percentage is null where the mean size is within the margin. Agreement between methods doesn't show that they're right.", "quantities": [{"quantity": "I 3d5/2 binding energy from the Fermi level, in eV", "methods_and_checks": ["Plane-wave PAW DFT in VASP 6.6.1, as the difference of total energies with and without a core hole, corrected on a surface for the hole's periodic images. Each functional takes the same structure, which r²SCAN+rVV10 in our DFT code relaxed, mostly from a learned potential's proposal. Each element's binding energies are tied to one measured line, so the functionals' agreement on their size shows little, and it's their changes between members that test them. The runs have a frozen core, and on our test molecules r²SCAN's 2p shifts of Al, Si, P and S were on average 6 to 7% larger than all-electron PySCF's, by up to 0.6 eV, and some metals' were off by as large a share or more. A small shift whose initial- and final-state parts nearly cancel can be off by a larger one. A member with unlike atoms of an element gives the sort that its note names. Unless the quantity names an element, that atom can be of another element from one member to the next, as the one that binds comes first. Outside metals each face has its own zero, its vacuum level, so a change of binding energy between faces includes that of their potentials, and spectra wouldn't show it as it stands. Members can differ in their site and coverage, and their own records have the known errors."], "members": [{"member": "bare Ru(0001)", "note": "3d5/2 of I in EtI, bonded to C, and to 3 Ru of the surface; its sort is unchecked against measurements", "r²SCAN": 620.66, "RPBE": 620.64, "PBEsol": 620.62}, {"member": "Ru(0001), with a quarter layer of O in hcp hollows (2×2)", "note": "3d5/2 of I in EtI, bonded to C, and to Ru of the surface; its sort is unchecked against measurements", "r²SCAN": 620.27, "RPBE": 620.29, "PBEsol": 620.24}], "agreement": {"margin": 0.1, "all methods": {"on_each_member's_sign": {"agree": 2, "disagree": 0}, "on_each_pair's_order": {"agree": 1, "disagree": 0}}, "RPBE against r²SCAN": {"on_each_member's_sign": {"agree": 2, "disagree": 0}, "on_each_pair's_order": {"agree": 1, "disagree": 0}, "mean_difference": 0.0, "mean_absolute_difference_as_percent_of_the_mean_size": 0.0, "mean_absolute_difference_in_changes_between_members_as_percent_of_their_mean_size": 10.3}, "PBEsol against r²SCAN": {"on_each_member's_sign": {"agree": 2, "disagree": 0}, "on_each_pair's_order": {"agree": 1, "disagree": 0}, "mean_difference": -0.035, "mean_absolute_difference_as_percent_of_the_mean_size": 0.0, "mean_absolute_difference_in_changes_between_members_as_percent_of_their_mean_size": 2.6}}}, {"quantity": "shift from free EtI's I bonded to C, in eV", "methods_and_checks": ["Plane-wave PAW DFT in VASP 6.6.1, as the difference of total energies with and without a core hole, corrected on a surface for the hole's periodic images. Each functional takes the same structure, which r²SCAN+rVV10 in our DFT code relaxed, mostly from a learned potential's proposal. Each element's binding energies are tied to one measured line, so the functionals' agreement on their size shows little, and it's their changes between members that test them. The runs have a frozen core, and on our test molecules r²SCAN's 2p shifts of Al, Si, P and S were on average 6 to 7% larger than all-electron PySCF's, by up to 0.6 eV, and some metals' were off by as large a share or more. A small shift whose initial- and final-state parts nearly cancel can be off by a larger one. A member with unlike atoms of an element gives the sort that its note names. Unless the quantity names an element, that atom can be of another element from one member to the next, as the one that binds comes first. Outside metals each face has its own zero, its vacuum level, so a change of binding energy between faces includes that of their potentials, and spectra wouldn't show it as it stands. Members can differ in their site and coverage, and their own records have the known errors."], "members": [{"member": "bare Ru(0001)", "note": "3d5/2 of I in EtI, bonded to C, and to 3 Ru of the surface; counted from free EtI's I bonded to C; its sort is unchecked against measurements", "r²SCAN": -0.62, "RPBE": -0.83, "PBEsol": -0.6}, {"member": "Ru(0001), with a quarter layer of O in hcp hollows (2×2)", "note": "3d5/2 of I in EtI, bonded to C, and to Ru of the surface; counted from free EtI's I bonded to C; its sort is unchecked against measurements", "r²SCAN": -0.85, "RPBE": -1.04, "PBEsol": -0.85}], "agreement": {"margin": 0.1, "all methods": {"on_each_member's_sign": {"agree": 2, "disagree": 0}, "on_each_pair's_order": {"agree": 1, "disagree": 0}}, "RPBE against r²SCAN": {"on_each_member's_sign": {"agree": 2, "disagree": 0}, "on_each_pair's_order": {"agree": 1, "disagree": 0}, "mean_difference": -0.2, "mean_absolute_difference_as_percent_of_the_mean_size": 27.2, "mean_absolute_difference_in_changes_between_members_as_percent_of_their_mean_size": 8.7}, "PBEsol against r²SCAN": {"on_each_member's_sign": {"agree": 2, "disagree": 0}, "on_each_pair's_order": {"agree": 1, "disagree": 0}, "mean_difference": 0.01, "mean_absolute_difference_as_percent_of_the_mean_size": 1.4, "mean_absolute_difference_in_changes_between_members_as_percent_of_their_mean_size": 8.7}}}, {"quantity": "C 1s binding energy from the Fermi level, in eV", "methods_and_checks": ["Plane-wave PAW DFT in VASP 6.6.1, as the difference of total energies with and without a core hole, corrected on a surface for the hole's periodic images. Each functional takes the same structure, which r²SCAN+rVV10 in our DFT code relaxed, mostly from a learned potential's proposal. Each element's binding energies are tied to one measured line, so the functionals' agreement on their size shows little, and it's their changes between members that test them. The runs have a frozen core, and on our test molecules r²SCAN's 2p shifts of Al, Si, P and S were on average 6 to 7% larger than all-electron PySCF's, by up to 0.6 eV, and some metals' were off by as large a share or more. A small shift whose initial- and final-state parts nearly cancel can be off by a larger one. A member with unlike atoms of an element gives the sort that its note names. Unless the quantity names an element, that atom can be of another element from one member to the next, as the one that binds comes first. Outside metals each face has its own zero, its vacuum level, so a change of binding energy between faces includes that of their potentials, and spectra wouldn't show it as it stands. Members can differ in their site and coverage, and their own records have the known errors."], "members": [{"member": "bare Ru(0001)", "note": "1s of C in EtI, bonded to 2 H, C and I; its sort is unchecked against measurements", "r²SCAN": 283.91, "RPBE": 283.9, "PBEsol": 283.97}, {"member": "Ru(0001), with a quarter layer of O in hcp hollows (2×2)", "note": "1s of C in EtI, bonded to 2 H, C and I; its sort is unchecked against measurements", "r²SCAN": 284.49, "RPBE": 284.46, "PBEsol": 284.5}], "agreement": {"margin": 0.1, "all methods": {"on_each_member's_sign": {"agree": 2, "disagree": 0}, "on_each_pair's_order": {"agree": 1, "disagree": 0}}, "RPBE against r²SCAN": {"on_each_member's_sign": {"agree": 2, "disagree": 0}, "on_each_pair's_order": {"agree": 1, "disagree": 0}, "mean_difference": -0.02, "mean_absolute_difference_as_percent_of_the_mean_size": 0.0, "mean_absolute_difference_in_changes_between_members_as_percent_of_their_mean_size": 3.4}, "PBEsol against r²SCAN": {"on_each_member's_sign": {"agree": 2, "disagree": 0}, "on_each_pair's_order": {"agree": 1, "disagree": 0}, "mean_difference": 0.035, "mean_absolute_difference_as_percent_of_the_mean_size": 0.0, "mean_absolute_difference_in_changes_between_members_as_percent_of_their_mean_size": 8.6}}}, {"quantity": "shift from free EtI's C bonded to 2 H, C and I, in eV", "methods_and_checks": ["Plane-wave PAW DFT in VASP 6.6.1, as the difference of total energies with and without a core hole, corrected on a surface for the hole's periodic images. Each functional takes the same structure, which r²SCAN+rVV10 in our DFT code relaxed, mostly from a learned potential's proposal. Each element's binding energies are tied to one measured line, so the functionals' agreement on their size shows little, and it's their changes between members that test them. The runs have a frozen core, and on our test molecules r²SCAN's 2p shifts of Al, Si, P and S were on average 6 to 7% larger than all-electron PySCF's, by up to 0.6 eV, and some metals' were off by as large a share or more. A small shift whose initial- and final-state parts nearly cancel can be off by a larger one. A member with unlike atoms of an element gives the sort that its note names. Unless the quantity names an element, that atom can be of another element from one member to the next, as the one that binds comes first. Outside metals each face has its own zero, its vacuum level, so a change of binding energy between faces includes that of their potentials, and spectra wouldn't show it as it stands. Members can differ in their site and coverage, and their own records have the known errors."], "members": [{"member": "bare Ru(0001)", "note": "1s of C in EtI, bonded to 2 H, C and I; counted from free EtI's C bonded to 2 H, C and I; its sort is unchecked against measurements", "r²SCAN": -2.68, "RPBE": -2.74, "PBEsol": -2.52}, {"member": "Ru(0001), with a quarter layer of O in hcp hollows (2×2)", "note": "1s of C in EtI, bonded to 2 H, C and I; counted from free EtI's C bonded to 2 H, C and I; its sort is unchecked against measurements", "r²SCAN": -1.93, "RPBE": -2.03, "PBEsol": -1.86}], "agreement": {"margin": 0.1, "all methods": {"on_each_member's_sign": {"agree": 2, "disagree": 0}, "on_each_pair's_order": {"agree": 1, "disagree": 0}}, "RPBE against r²SCAN": {"on_each_member's_sign": {"agree": 2, "disagree": 0}, "on_each_pair's_order": {"agree": 1, "disagree": 0}, "mean_difference": -0.08, "mean_absolute_difference_as_percent_of_the_mean_size": 3.5, "mean_absolute_difference_in_changes_between_members_as_percent_of_their_mean_size": 5.3}, "PBEsol against r²SCAN": {"on_each_member's_sign": {"agree": 2, "disagree": 0}, "on_each_pair's_order": {"agree": 1, "disagree": 0}, "mean_difference": 0.115, "mean_absolute_difference_as_percent_of_the_mean_size": 5.0, "mean_absolute_difference_in_changes_between_members_as_percent_of_their_mean_size": 12.0}}}, {"quantity": "shift from free EtI's C bonded to 3 H and C, in eV", "methods_and_checks": ["Plane-wave PAW DFT in VASP 6.6.1, as the difference of total energies with and without a core hole, corrected on a surface for the hole's periodic images. Each functional takes the same structure, which r²SCAN+rVV10 in our DFT code relaxed, mostly from a learned potential's proposal. Each element's binding energies are tied to one measured line, so the functionals' agreement on their size shows little, and it's their changes between members that test them. The runs have a frozen core, and on our test molecules r²SCAN's 2p shifts of Al, Si, P and S were on average 6 to 7% larger than all-electron PySCF's, by up to 0.6 eV, and some metals' were off by as large a share or more. A small shift whose initial- and final-state parts nearly cancel can be off by a larger one. A member with unlike atoms of an element gives the sort that its note names. Unless the quantity names an element, that atom can be of another element from one member to the next, as the one that binds comes first. Outside metals each face has its own zero, its vacuum level, so a change of binding energy between faces includes that of their potentials, and spectra wouldn't show it as it stands. Members can differ in their site and coverage, and their own records have the known errors."], "members": [{"member": "bare Ru(0001)", "note": "1s of C in EtI, bonded to 3 H and C; counted from free EtI's C bonded to 3 H and C; its sort is unchecked against measurements", "r²SCAN": -1.22, "RPBE": -1.35, "PBEsol": -1.2}, {"member": "Ru(0001), with a quarter layer of O in hcp hollows (2×2)", "note": "1s of C in EtI, bonded to 3 H and C; counted from free EtI's C bonded to 3 H and C; its sort is unchecked against measurements", "r²SCAN": -1.09, "RPBE": -1.19, "PBEsol": -1.1}], "agreement": {"margin": 0.1, "all methods": {"on_each_member's_sign": {"agree": 2, "disagree": 0}, "on_each_pair's_order": {"agree": 0, "disagree": 0, "too_close_to_tell": 1}}, "RPBE against r²SCAN": {"on_each_member's_sign": {"agree": 2, "disagree": 0}, "on_each_pair's_order": {"agree": 1, "disagree": 0}, "mean_difference": -0.115, "mean_absolute_difference_as_percent_of_the_mean_size": 10.0, "mean_absolute_difference_in_changes_between_members_as_percent_of_their_mean_size": 23.1}, "PBEsol against r²SCAN": {"on_each_member's_sign": {"agree": 2, "disagree": 0}, "on_each_pair's_order": {"agree": 0, "disagree": 0, "too_close_to_tell": 1}, "mean_difference": 0.005, "mean_absolute_difference_as_percent_of_the_mean_size": 1.3, "mean_absolute_difference_in_changes_between_members_as_percent_of_their_mean_size": 23.1}}}, {"quantity": "shift from the substrate's own line, of a surface atom that the species has changed, in eV", "methods_and_checks": ["Plane-wave PAW DFT in VASP 6.6.1, as the difference of total energies with and without a core hole, corrected on a surface for the hole's periodic images. Each functional takes the same structure, which r²SCAN+rVV10 in our DFT code relaxed, mostly from a learned potential's proposal. Each element's binding energies are tied to one measured line, so the functionals' agreement on their size shows little, and it's their changes between members that test them. The runs have a frozen core, and on our test molecules r²SCAN's 2p shifts of Al, Si, P and S were on average 6 to 7% larger than all-electron PySCF's, by up to 0.6 eV, and some metals' were off by as large a share or more. A small shift whose initial- and final-state parts nearly cancel can be off by a larger one. A member with unlike atoms of an element gives the sort that its note names. Unless the quantity names an element, that atom can be of another element from one member to the next, as the one that binds comes first. Outside metals each face has its own zero, its vacuum level, so a change of binding energy between faces includes that of their potentials, and spectra wouldn't show it as it stands. Members can differ in their site and coverage, and their own records have the known errors."], "members": [{"member": "bare Ru(0001)", "note": "3d5/2 of surface Ru bonded to 9 Ru, and to I of the species; its sort is unchecked against measurements", "r²SCAN": -0.31, "RPBE": -0.3, "PBEsol": -0.28}, {"member": "Ru(0001), with a quarter layer of O in hcp hollows (2×2)", "note": "3d5/2 of surface Ru bonded to 9 Ru, and to I of the species; its sort is unchecked against measurements", "r²SCAN": -0.41, "RPBE": -0.37, "PBEsol": -0.35}], "agreement": {"margin": 0.1, "all methods": {"on_each_member's_sign": {"agree": 2, "disagree": 0}, "on_each_pair's_order": {"agree": 0, "disagree": 0, "too_close_to_tell": 1}}, "RPBE against r²SCAN": {"on_each_member's_sign": {"agree": 2, "disagree": 0}, "on_each_pair's_order": {"agree": 0, "disagree": 0, "too_close_to_tell": 1}, "mean_difference": 0.025, "mean_absolute_difference_as_percent_of_the_mean_size": 6.9, "mean_absolute_difference_in_changes_between_members_as_percent_of_their_mean_size": null}, "PBEsol against r²SCAN": {"on_each_member's_sign": {"agree": 2, "disagree": 0}, "on_each_pair's_order": {"agree": 0, "disagree": 0, "too_close_to_tell": 1}, "mean_difference": 0.045, "mean_absolute_difference_as_percent_of_the_mean_size": 12.5, "mean_absolute_difference_in_changes_between_members_as_percent_of_their_mean_size": null}}}]}